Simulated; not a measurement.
{"formula": "Cs3HBr2", "space_group": "P-3m1", "property": "refractive index and optical absorption", "method": {"name": "r²SCAN+rVV10 by independent particles, moved to HSE06's gap, without excitons, local fields, phonons or spin–orbit coupling", "program": "dft", "known_error": "In our tests on 54 crystals with direct gaps over 1.2 eV, it missed the refractive index measured below the gap by 3% on average, while Abbe numbers were about a quarter too high, and absorption near the edge was often only half the measured."}, "notes": ["The onsets rest on HSE06's gap, which is too narrow in such halides, and leave out excitons, which lower a real edge and so take back part of that error. In our tests on five, that gap lay from 1.5 eV under the measured edge of absorption to 0.3 above it.", "The remaining notes are on the crystal's structure and ground state.", "The gap in r²SCAN+rVV10 is typically 20 to 30% too narrow, by our tests."], "values": {"refractive_index_at_long_wavelengths": 1.64, "electronic_permittivity": 2.7, "refractive_index_at_589_nm": 1.67, "refractive_index_at_589_nm_by_polarisation": {"across c": 1.67, "along c": 1.68}, "birefringence_at_long_wavelengths": 0.008, "birefringence_at_589_nm": 0.009, "abbe_number": 29, "onset_of_direct_absorption_at_1_per_μm_eV": 4.34, "onset_above_band_gap_eV": 0.26, "onset_of_direct_absorption_at_10_per_μm_eV": 4.79, "direct_absorption_at_589_nm_per_μm": 0, "efficiency_of_an_ideal_solar_cell_0.5_μm_thick_by_direct_absorption_percent": 0.0}, "structure": {"cell": {"a": 4.887, "c": 12.08}, "sites": [["Cs", "1a", 0, 0, 0], ["Cs", "2d", "1/3", "2/3", 0.3647], ["H", "1b", 0, 0, 0.5], ["Br", "2d", "1/3", "2/3", 0.8174]], "relaxed_in": "r²SCAN+rVV10", "starting_structure": "a calculated one from the Open Quantum Materials Database"}, "ground_state": {"method": "r²SCAN+rVV10", "program": "dft", "energy_above_hull_meV_per_atom": 44, "magnetic_order": "none"}, "notes_on_the_results": {"notes": ["Every transition is moved up by 0.70 eV, which makes the least direct gap 4.30 eV, as in HSE06. The band gap in HSE06 is 4.08 eV, and without phonons nothing is absorbed between the two.", "The transition across r²SCAN+rVV10's least direct gap, at A, is allowed: its Kane energy 2|p|²/m is 1.32 eV, as a mean over polarisations (0.00 across c and 4.0 along c).", "Some polarisation reaches 1 per μm at 4.30 eV, and at 4.46 eV all of them do, a spread of 0.16 eV. By axis, it is first reached at 4.46 eV across c and 4.30 eV along c.", "Up to 11 eV, the mean ε₂, smoothed by 0.1 eV, has 5 peaks, of which the lowest in energy and the most prominent are 1.2 at 5.0 eV, 2.6 at 7.2 eV, 2.6 at 8.1 eV and 2.6 at 9.3 eV."]}, "run_times": {"this_property": ["HSE06 single point with band energies (6 atoms, 36 k-points, bands at 4 k-points): 10 s on 16 vCPUs (Intel Xeon).", "r²SCAN+rVV10 single point with independent-particle optics (6 atoms, 72 k-points, 63 bands, k·p interpolation between the k-points): 28 s on 4 vCPUs (Intel Xeon).", "r²SCAN+rVV10 single point with independent-particle optics (6 atoms, 72 k-points, 1 k-point for the optics, 20 empty bands): 16 s on 4 vCPUs (Intel Xeon).", "Together these used 5.6 vCPU-minutes."]}}